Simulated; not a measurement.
{"formula": "Cs2ScTe3", "space_group": "Cmcm", "property": "optical response and colour of a metal", "method": {"name": "r²SCAN+rVV10", "program": "dft", "known_error": "In our tests on 21 metals, its reflectance near 633 nm missed the measured one by 4 percentage points in the median, but by 19 to 28 in copper, TiN and AuAl₂, and in an earlier test by 38 in VN."}, "notes": ["The spectrum is that of independent particles, without local fields or spin–orbit coupling. The free electrons' damping isn't calculated, but taken as 0.1 eV. The transitions between bands are smeared by 0.1 eV, and their lifetimes, which would smooth peaks and dips, are left out.", "A reflectance is a flat surface's at normal incidence, and the colour is that of its mirror reflection in daylight. They and ε are means over polarisations. The film is free-standing and has that mean ε, and the sunlight is AM1.5G. The sphere is far smaller than the wavelength, and a value for a range is a mean over photon energy. The dip is the lowest clear local minimum from 390 to 750 nm, and its place is only rough.", "The lowest plasmon is taken as the first energy at which ε₁ rises through zero with an ε₂ under 2, or under 5 if that zero is sharp. The strongest peak of energy loss can lie far higher."], "caution": "Some of these results are doubtful; see the notes after them.", "structure": {"cell": {"a": 14.375, "b": 10.712, "c": 6.677}, "sites": [["Cs", "8g", 0.1445, 0.1625, 0.25], ["Sc", "4c", 0, 0.5996, 0.25], ["Te", "4c", 0, 0.8515, 0.25], ["Te", "8e", 0.3539, 0, 0]], "relaxed_in": "r²SCAN+rVV10", "starting_structure": "a calculated one from the Open Quantum Materials Database"}, "values": {"unscreened_plasma_energy_of_free_electrons_eV": 2.76, "least_unscreened_plasma_energy_over_polarisations_eV": 0.01, "polarisation_of_plasmon_and_onset": "along c", "lowest_plasmon_eV": 2.04, "interband_onset_eV": 1.65, "width_of_clear_window_above_plasmon_eV": 0.0, "reflectance_percent": {"450 nm": 21, "550 nm": 17, "633 nm": 22, "650 nm": 24}, "permittivity_at_633_nm": {"ε1": 4.2, "ε2": 0.87}, "dip_in_reflectance": {"wavelength_nm": 570, "reflectance_percent": 16}, "interband_ε2": {"0.5 eV": 0.0, "0.75 eV": 0.0, "1 eV": 0.09, "1.25 eV": 0.28, "1.5 eV": 0.37, "2 eV": 0.75, "3 eV": 3.6, "5 eV": 4.6}, "colour_CIELAB": {"L*": 49, "a*": 6, "b*": -6, "C*": 9}, "sunlight_absorbed_by_an_opaque_piece_percent": 69, "daylight_through_a_10_nm_film_percent": 84, "width_of_hyperbolic_range_eV": 1.43, "absorption_of_a_small_sphere_in_water_um2_per_um3": {"400 to 700 nm": 9.0, "700 to 1350 nm": 12}, "mean_interband_ε2_from_800_to_2500_nm": 0.15}, "ground_state": {"method": "r²SCAN+rVV10", "program": "dft", "energy_above_hull_meV_per_atom": 44, "magnetic_order": "none"}, "notes_on_the_results": {"notes": ["The free electrons' plasma energy is 2.76 eV (0.0 along a, 0.1 along b and 4.8 along c). The plasmon is given for light polarised along c, where the crystal conducts best. With the transitions between bands, the lowest plasmon lies at 2.04 eV, where that polarisation's ε₁ rises through zero and ε₂, with the free electrons' part, is 1.4. By axis, the lowest plasmons are: 7.37 eV (a zero at 6.31 eV is too damped) along a, 3.74 eV along b and 2.04 eV along c.", "Up to 8 eV, the mean ε₂ of the transitions between bands has local peaks of 7.1 at 3.4 eV, 3.8 at 4.1 eV, 5.2 at 4.9 eV and 6.0 at 5.9 eV. For light polarised along c, the ε₂ of the transitions between bands first reaches 1 at 1.65 eV. It is over 1 at the plasmon, so no clear window, in which it would stay under 1, opens there.", "At 633 nm, by axis, ε is 6.3 + 0.62i along a, 6.7 + 0.38i along b and −0.58 + 1.6i along c. Depending on the polarisation, it reflects 19% along a, 20% along b and 29% along c, a contrast of 10 points.", "Between 0.5 and 5 eV, a small sphere of it in water absorbs with its most prominent peak at 1.55 eV, where its cross-section for each volume is 43 μm² per μm³ and ε is −3.6 + 1.3i for the polarisation that absorbs most. The sphere's plasmon needs ε₁ near −3.5 and a small ε₂.", "From 0.3 eV, the lowest energy that is looked at, to 1.73 eV the crystal is hyperbolic: ε₁ is negative for one polarisation and positive for another, and in both larger in size than ε₂. The loss matters least at 0.92 eV, where ε is 5.4 + 0.00i along a, 5.9 + 0.02i along b and −21 + 2.9i along c. Its upper end is set by the negative ε₁, and just beyond it ε is −1.6 + 1.7i along c.", "Its free electrons move almost only along one direction. Such a metal often opens a gap by a Peierls distortion, which needs a larger cell or less symmetry than the relaxation allows."]}, "run_times": {"this_property": ["r²SCAN+rVV10 single point with independent-particle optics (12 atoms, 120 k-points, 60-point k-mesh for the optics, 221 bands, k·p interpolation between the k-points): 50 s on 16 vCPUs (AMD EPYC)."]}}